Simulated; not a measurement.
{"formula": "Y8CuSe7", "space_group": "Fm-3m", "property": "optical response and colour of a metal", "method": {"name": "r²SCAN", "program": "dft", "known_error": "In our tests on 21 metals, its reflectance near 633 nm missed the measured one by 4 percentage points in the median, but by 19 to 28 in copper, TiN and AuAl₂, and in an earlier test by 38 in VN."}, "notes": ["The spectrum is that of independent particles, without local fields or spin–orbit coupling. The free electrons' damping isn't calculated, but taken as 0.1 eV. The transitions between bands are smeared by 0.1 eV, and their lifetimes, which would smooth peaks and dips, are left out.", "A reflectance is a flat surface's at normal incidence, and the colour is that of its mirror reflection in daylight. They and ε are means over polarisations. The film is free-standing and has that mean ε, and the sunlight is AM1.5G. The sphere is far smaller than the wavelength, and a value for a range is a mean over photon energy. The dip is the lowest clear local minimum from 390 to 750 nm, and its place is only rough.", "The lowest plasmon is taken as the first energy at which ε₁ rises through zero with an ε₂ under 2, or under 5 if that zero is sharp. The strongest peak of energy loss can lie far higher. Over 8 eV ε₁ often grazes zero, so the plasmon can be many eV wide, and another zero could have counted. Its energy hasn't been tested against measurement."], "values": {"unscreened_plasma_energy_of_free_electrons_eV": 3.48, "lowest_plasmon_eV": 15.1, "interband_onset_eV": null, "reflectance_percent": {"450 nm": 20, "550 nm": 27, "633 nm": 48, "650 nm": 50}, "permittivity_at_633_nm": {"ε1": -2.8, "ε2": 4.7}, "dip_in_reflectance": {"wavelength_nm": 390, "reflectance_percent": 15}, "interband_ε2": {"0.5 eV": 36, "0.75 eV": 34, "1 eV": 23, "1.25 eV": 13, "1.5 eV": 8.3, "2 eV": 4.3, "3 eV": 3.2, "5 eV": 6.9}, "plasmonic_quality_−ε1/ε2_at_633_nm": 0.6, "colour_CIELAB": {"L*": 62, "a*": 15, "b*": 17, "C*": 22}, "sunlight_absorbed_by_an_opaque_piece_percent": 50, "daylight_through_a_10_nm_film_percent": 66, "absorption_of_a_small_sphere_in_water_um2_per_um3": {"400 to 700 nm": 31, "700 to 1350 nm": 12}, "mean_interband_ε2_from_800_to_2500_nm": 23}, "structure": {"cell": {"a": 11.546}, "sites": [["Y", "8c", 0.25, 0.25, 0.25], ["Y", "24e", 0.2377, 0, 0], ["Cu", "4a", 0, 0, 0], ["Se", "4b", 0.5, 0.5, 0.5], ["Se", "24d", 0, 0.25, 0.25]], "relaxed_in": "r²SCAN", "starting_structure": "a guess, made by putting other elements into another crystal's structure, and relaxing or resizing it with learned potentials"}, "ground_state": {"method": "r²SCAN", "program": "dft", "energy_above_hull_meV_per_atom": 4, "magnetic_order": "none"}, "notes_on_the_results": {"notes": ["The mean ε₁ first rises through zero at 2.25 eV, but with an ε₂ of 3.8 that is too damped to count as a plasmon. With such a loss a zero counts only if its width is under a fifth of its energy, and this one's width is 1.01 eV. The lowest zero that is sharp, or has little loss, is the plasmon at 15.10 eV.", "Up to 8 eV, the mean ε₂ of the transitions between bands has a local peak of 7.8 at 6.0 eV. It is already over 1 at 0.3 eV, the lowest energy that is looked at, so no onset is given. A clear window, in which it stays under 1 just above the plasmon, is looked for only where the plasmon lies under 5 eV.", "Between 0.5 and 5 eV, a small sphere of it in water absorbs with its most prominent peak at 2.03 eV, where its cross-section for each volume is 45 μm² per μm³ and ε is −2.1 + 4.3i. The sphere's plasmon needs ε₁ near −3.5 and a small ε₂."]}, "run_times": {"this_property": ["r²SCAN single point with independent-particle optics (16 atoms, 6×6×6 k-mesh, 258 bands, k·p interpolation between the k-points): 2.5 min on 4 vCPUs (AMD EPYC)."]}}